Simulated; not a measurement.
{"formula": "IrPd3Pt12", "space_group": "P4/mmm", "property": "magnetic ground state among collinear orders", "method": {"name": "r²SCAN", "program": "dft", "known_error": "On metals with no moment on V to Ni or in an f shell in our tests, it told rightly whether a magnet has a net moment or is an antiferromagnet in 4 of 7, gave moments to 7 of 18 that have no magnetic order, and made weak magnets' moments several times too large. Its competing phases and elements may have used any of our builds. Put on one zero, their energies agreed within 0.13 meV per atom in nine of ten, but about one magnetic run in fifty ended in another state."}, "notes": ["The values leave out spin–orbit coupling."], "structure": {"cell": {"a": 3.926, "c": 15.697}, "sites": [["Ir", "1a", 0, 0, 0], ["Pd", "1b", 0, 0, 0.5], ["Pd", "2g", 0, 0, 0.2476], ["Pt", "1c", 0.5, 0.5, 0], ["Pt", "1d", 0.5, 0.5, 0.5], ["Pt", "2h", 0.5, 0.5, 0.2501], ["Pt", "4i", 0, 0.5, 0.1231], ["Pt", "4i", 0, 0.5, 0.3745]], "relaxed_in": "r²SCAN", "starting_structure": "a calculated one from the Alexandria database"}, "values": {"magnetic_order": "none", "kind_of_order_is_decided_in_this_method": true, "net_moment_μB_per_formula_unit": 0.0}, "ground_state": {"method": "r²SCAN", "program": "dft", "energy_above_hull_meV_per_atom": 21}, "notes_on_the_results": {"notes": ["No lower state came from starting with parallel or opposed spins. The first, coarse run had moments, which died in the relaxation."]}}